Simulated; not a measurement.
{"formula": "CaPtO3", "space_group": "R-3", "property": "effective masses", "method": {"name": "r²SCAN without spin–orbit coupling or phonons, as the bare bands' conductivity masses, averaged over each edge's carriers at 300 K", "program": "The DFT code and BoltzTraP2 26.3.1"}, "notes": ["A carrier's mass is the harmonic mean over directions.", "The distance to the next band is the least at one k-point, among the states within 0.1 eV of the edge.", "Coordinates of k are in the reciprocal axes of the conventional cell.", "The remaining notes are on the crystal's structure and ground state.", "In our tests on compounds of Rh, Ir, Pd, Pt or Au with oxygen or a halogen, the gap in r²SCAN was typically 30 to 50% narrower than HSE06's, which may itself be too wide."], "caution": "Some of these results are doubtful; see the notes after them.", "structure": {"cell": {"a": 5.434, "c": 14.948}, "sites": [["Ca", "6c", 0, 0, 0.1375], ["Pt", "6c", 0, 0, 0.3386], ["O", "18f", 0.0162, 0.3765, 0.9274]], "relaxed_in": "r²SCAN", "starting_structure": "a calculated one from the Open Quantum Materials Database"}, "values": {"electron_mass_mₑ": 3.6, "electron_masses_by_direction_mₑ": {"in the ab plane": 2.6, "along c": 23}, "electron_density_of_states_mass_mₑ": 13, "effective_density_of_conduction_states_at_300_K_per_cm3": 1.2e+21, "conduction_bottom_at": "near k = (0.72, −0.39, 0.11)", "distance_to_the_next_conduction_band_eV": 0.09, "hole_mass_mₑ": 4.2, "hole_masses_by_direction_mₑ": {"in the ab plane": 3.5, "along c": 7.3}, "hole_density_of_states_mass_mₑ": 12, "effective_density_of_valence_states_at_300_K_per_cm3": 1.1e+21, "valence_top_at": "near k = (0.59, −0.16, 0.11)", "distance_to_the_next_valence_band_eV": 0.13}, "ground_state": {"method": "r²SCAN", "program": "dft", "energy_above_hull_meV_per_atom": 76, "magnetic_order": "none"}, "notes_on_the_results": {"notes": ["The remaining notes are on the crystal's structure and ground state.", "The crystal lies 76 meV per atom above another structure of this formula, a measured one (COD 9010961) in space group Cmcm."], "on_the_method": {"known_error": "We have no test on bands as narrow as its electrons' and holes', whose masses depend strongly on the functional, and whose real carriers often hop as small polarons."}}, "run_times": {"this_property": ["r²SCAN single point with band energies, 2 runs (10 atoms, 81 k-points): 8 s (bands at 74 k-points) and 8 s (bands at 2 k-points) on 4 vCPUs.", "r²SCAN single point with band energies, 4 runs (10 atoms, 81 k-points): from 14 s (bands at 271 k-points) to 31 s (bands at 320 k-points) on 16 vCPUs (Intel Xeon), summing to 81 s.", "BoltzTraP2, band interpolation and Boltzmann transport (10 atoms, 5 bands, 607 irreducible k-points): 8 s on 4 vCPUs (AMD EPYC).", "Together these used 23 vCPU-minutes."]}}